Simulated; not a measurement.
{"formula": "Nb2CoIrGe2", "space_group": "Pm", "property": "refractive index and optical absorption", "method": {"name": "r²SCAN by independent particles, moved to HSE06's gap, without excitons, local fields, phonons or spin–orbit coupling", "program": "dft", "known_error": "In our tests on 54 crystals with direct gaps over 1.2 eV, it missed the refractive index measured below the gap by 3% on average, while Abbe numbers were about a quarter too high, and absorption near the edge was often only half the measured."}, "notes": ["If p, d or f levels of Ir form a band edge, spin–orbit coupling mixes them, which can brighten a weak or forbidden transition, though not one that parity forbids, and can shrink the spread between polarisations.", "The onsets share the error of HSE06's gap. In our tests on eight compounds of Cr, Fe, Co or Ni without moments, HSE06's gap was always wider than the measured one, by 0.5 to 2.3 eV, about as much as it lay above plain r²SCAN's.", "The remaining notes are on the crystal's structure and ground state.", "r²SCAN puts the magnetic metals Cr, Fe and Co too low in energy beside many of their compounds, so one that has been made can seem unstable, most of all where that element is among its competing phases.", "In an intermetallic compound, boride, carbide or silicide of a transition metal, the gap in r²SCAN can be too wide as well as too narrow."], "caution": "Some of these results are doubtful; see the notes after them.", "values": {"refractive_index_at_long_wavelengths": 4.24, "electronic_permittivity": 18.0, "refractive_index_at_589_nm": 5.46, "refractive_index_at_589_nm_by_polarisation": {"along b": 5.43, "at 30° from c": 5.46, "at 40° from a": 5.51}, "birefringence_at_long_wavelengths": 0.033, "birefringence_at_589_nm": 0.079, "abbe_number": null, "onset_of_direct_absorption_at_1_per_μm_eV": 1.93, "onset_above_band_gap_eV": 0.51, "onset_of_direct_absorption_at_10_per_μm_eV": 2.29, "direct_absorption_at_589_nm_per_μm": 3.0, "efficiency_of_an_ideal_solar_cell_0.5_μm_thick_by_direct_absorption_percent": 19.0}, "structure": {"cell": {"a": 7.162, "b": 4.121, "c": 13.682, "beta": 99.77}, "sites": [["Nb", "1a", 0, 0, 0], ["Nb", "1a", 0.2385, 0, 0.7494], ["Nb", "1a", 0.4879, 0, 0.5029], ["Nb", "1a", 0.7459, 0, 0.2416], ["Nb", "1b", 0.0101, 0.5, 0.5055], ["Nb", "1b", 0.2452, 0.5, 0.2411], ["Nb", "1b", 0.5031, 0.5, 0.006], ["Nb", "1b", 0.7644, 0.5, 0.7583], ["Co", "1a", 0.1858, 0, 0.5659], ["Co", "1a", 0.6882, 0, 0.0615], ["Co", "1a", 0.941, 0, 0.8171], ["Co", "1b", 0.186, 0.5, 0.0602], ["Ir", "1a", 0.4336, 0, 0.3097], ["Ir", "1b", 0.438, 0.5, 0.8157], ["Ir", "1b", 0.6881, 0.5, 0.5671], ["Ir", "1b", 0.9363, 0.5, 0.311], ["Ge", "1a", 0.1238, 0, 0.381], ["Ge", "1a", 0.3706, 0, 0.1174], ["Ge", "1a", 0.6351, 0, 0.8803], ["Ge", "1a", 0.8825, 0, 0.631], ["Ge", "1b", 0.1213, 0.5, 0.8796], ["Ge", "1b", 0.367, 0.5, 0.6265], ["Ge", "1b", 0.6244, 0.5, 0.377], ["Ge", "1b", 0.8737, 0.5, 0.1178]], "relaxed_in": "r²SCAN", "starting_structure": "a calculated one from the Open Quantum Materials Database"}, "ground_state": {"method": "r²SCAN", "program": "dft", "energy_above_hull_meV_per_atom": 28, "magnetic_order": "none"}, "notes_on_the_results": {"notes": ["Every transition is moved up by 0.49 eV, which makes the least direct gap 1.47 eV, as in HSE06. The band gap in HSE06 is 1.42 eV, and without phonons nothing is absorbed between the two.", "The transition across r²SCAN's least direct gap, at Γ, is forbidden or nearly so: its Kane energy 2|p|²/m is under 0.01 eV. The first transition at that point whose mean Kane energy is 1 eV or more lies 0.70 eV higher.", "Direct absorption that is under 1 per μm, but can still matter in a thick piece, begins at the least direct gap of 1.47 eV.", "Some polarisation reaches 1 per μm at 1.82 eV, and at 2.01 eV all of them do, a spread of 0.19 eV. The first polarisation lies at 8° from c and the last perpendicular to the bc plane, 79° apart.", "Up to 8 eV, the mean ε₂, smoothed by 0.1 eV, has a peak of 37 at 2.9 eV.", "Light of 589 nm lies above the direct gap, so the index there is the real part of a complex one, which we haven't tested and which can change fast with the wavelength. The mean index rises by 1.4478 from 656 to 486 nm, for an Abbe number of 3.1, which doesn't count, since the crystal absorbs at or near those wavelengths.", "Sunlight (AM1.5G) offers 31.9 mA/cm² above the band gap of 1.42 eV, of which a film 500 nm thick on a mirror, with no reflection at its front, absorbs 18.5. With only the radiative loss of a perfect absorber with that gap, a film's efficiency would be 19.0%.", "Spin–orbit coupling, which is left out, narrows the least direct gap by 0.07 eV, and may move the onsets by as much."]}, "run_times": {"this_property": ["HSE06 single point with band energies (24 atoms, 40 k-points, bands at 4 k-points): 42 s on 32 vCPUs (AMD EPYC).", "r²SCAN single point with independent-particle optics (24 atoms, 80 k-points, 40-point k-mesh for the optics, 337 bands, k·p interpolation between the k-points): 2.2 min on 16 vCPUs (Intel Xeon).", "r²SCAN single point with independent-particle optics (24 atoms, 80 k-points, 1 k-point for the optics, 113 empty bands): 98 s on 16 vCPUs (Intel Xeon).", "Together these used 83 vCPU-minutes."]}}